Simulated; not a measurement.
{"formula": "K2NiTiSe4", "space_group": "C2/c", "property": "relaxed structure and formation energy", "method": {"name": "r²SCAN+rVV10", "program": "dft"}, "notes": ["A learned potential took the relaxation's first steps, and DFT finished it. No distortion of lower symmetry was looked for, except any that an order of spins or orbitals brings, so the crystal may be unstable against one.", "The hull is built from a list of measured and predicted phases of these elements, in the same method. Most of those were relaxed by a learned potential and then loosely by DFT, which in a few left the potential's cell as it was.", "In our tests the cohesive energies of 22 transition metals missed by 0.4 eV per atom on average, and a compound carries its elements' errors in proportion.", "A label such as K1 counts that element's sites, in the structure's order.", "Our list of phases has no other structure of this formula, so none was compared.", "Its gap is called direct or indirect in the zone of the magnetic cell, which is twice as large as the crystal's primitive cell and folds its bands.", "r²SCAN's large moments can open a gap in a chalcogenide or pnictide of Fe, Co or Ni that is really a metal, as FeSe is, though a real gap may also be over twice as wide.", "r²SCAN+rVV10 can choose the wrong magnetic order, or give one to a crystal that really has none."], "values": {"formation_energy_eV_per_atom": -1.137, "energy_above_hull_meV_per_atom": 38, "cohesive_energy_eV_per_atom": 3.95, "band_gap_eV": 0.87, "gap_is_direct": false, "least_direct_gap_eV": 0.9, "density_g_per_cm3": 3.68, "volume_Å3_per_atom": 28.25, "magnetic_order": "antiferromagnetic", "kind_of_order_is_decided_in_this_method": true, "net_moment_μB_per_formula_unit": 0.0, "dimensions_of_bonding": 3, "is_polar": false, "nearest_neighbours_Å": {"Ni–Se": 2.36, "Ti–Se": 2.38, "K–Se": 3.46}, "neighbours": {"K1": "8 Se (2 at 3.51, 4 at 3.54 and 2 at 3.59 Å)", "K2": "8 Se at 3.46 to 3.56 Å", "Ni": "4 Se (2 at 2.36 and 2 at 2.40 Å) and 2 Ti at 2.89 Å [NiSe₄ tetrahedron, angles 105 to 119°]", "Ti": "4 Se at 2.38 Å and 2 Ni at 2.89 Å [TiSe₄ tetrahedron, angles 105 to 114°]", "Se1": "1 Ni at 2.36 Å, 1 Ti at 2.38 Å (Ni–Se–Ti 75°) and 4 K at 3.46 to 3.59 Å", "Se2": "1 Ti at 2.38 Å, 1 Ni at 2.40 Å (Ti–Se–Ni 75°) and 4 K (1 at 3.51, 2 at 3.54 and 1 at 3.56 Å)"}, "shortest_distances_of_other_pairs_Å": {"K–Ni": 3.9, "K–Ti": 3.97}, "lowest_mixture_of_other_formulas": [{"formula": "K2TiSe3", "space_group": "C2/c", "share_of_atoms": 0.75, "formation_energy_eV_per_atom": -1.446, "structure_is_by_analogy": true}, {"formula": "NiSe", "space_group": "P6_3/mmc", "share_of_atoms": 0.25, "formation_energy_eV_per_atom": -0.36, "structure_is_from": "the Materials Project"}], "energy_above_that_mixture_meV_per_atom": 38}, "structure": {"cell": {"a": 5.774, "b": 23.726, "c": 7.18, "beta": 113.2}, "sites": [["K", "4e", 0, 0.0535, 0.25], ["K", "4e", 0, 0.6945, 0.25], ["Ni", "4e", 0, 0.3694, 0.25], ["Ti", "4e", 0, 0.8753, 0.25], ["Se", "8f", 0.1389, 0.1813, 0.5409], ["Se", "8f", 0.1439, 0.43, 0.0508]], "relaxed_in": "r²SCAN+rVV10", "before_relaxation": {"source": "a calculated one from the Alexandria database", "space_group": "Fddd", "origin_choice": 2, "cell": {"a": 5.796, "b": 13.596, "c": 24.36}, "sites": [["K", "16g", 0.125, 0.125, 0.4453], ["Ni", "8a", 0.125, 0.125, 0.125], ["Ti", "8b", 0.125, 0.125, 0.625], ["Se", "32h", 0.1222, 0.2746, 0.3207]]}}, "notes_on_the_results": {"notes": ["The crystal's relaxation began in space group Fddd with 16 atoms in the primitive cell, and didn't keep that symmetry.", "Through its 4 Se, Ni shares edges with 2 Ti. Through its 4 Se, Ti shares edges with 2 Ni. That count leaves out K.", "The formation energy is relative to bcc K, ferromagnetic fcc Ni, ω-Ti (lower in r²SCAN+rVV10 than its usual form) and trigonal Se."], "on_the_method": {"known_error": "On compounds with a large volume per atom in our tests, it missed measured formation enthalpies by 0.06 eV per atom and volumes by 1.7% on average. Its competing phases and elements may have used any of our builds. Put on one zero, their energies agreed within 0.13 meV per atom in nine of ten, but about one magnetic run in fifty ended in another state."}}, "run_times": {"relaxation_and_ground_state": ["The learned potential PET-OMat, first guess at the structure, which DFT may not use (16 atoms): 8 s on 4 vCPUs (AMD EPYC).", "r²SCAN+rVV10 single point, 2 runs (16 atoms): 13 s (45 k-points, light settings) and 24 s (20 k-points, spin-polarised) on 4 vCPUs (Intel Xeon).", "r²SCAN+rVV10 single point, 14 runs (spin-polarised): from 10 s (16 atoms, 48 k-points, light settings) to 1.8 min (32 atoms, 20 k-points, light settings) on 16 vCPUs (Intel Xeon), summing to 9.2 min.", "r²SCAN+rVV10 relaxation, 2 runs (spin-polarised): 15 s (16 atoms, 48 k-points, 5 steps) and 65 s (32 atoms, 24 k-points, 6 steps) on 16 vCPUs.", "r²SCAN+rVV10 single point with band energies, 2 runs (32 atoms, 56 k-points, spin-polarised): 2.1 min (bands at 74 k-points) and 3.3 min (bands at 114 k-points) on 16 vCPUs (Intel Xeon).", "Together these used 4.3 vCPU-hours."]}}